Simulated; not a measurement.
{"formula": "Co2MnSe4", "space_group": "Fd-3m", "property": "Bader charges", "method": {"name": "r²SCAN, with Bader's analysis of the density", "program": "our DFT code", "known_error": "In our tests on over 100 crystals, our DFT code's and VASP's mean charges of an element differed by 0.01 e in the median, and by about 0.3 e at most, in perchlorates, where our DFT code's match a calculation with all the electrons."}, "notes": ["A Bader charge is not an oxidation state: in a salt it's usually smaller, and in an alloy it also counts how the atoms share the space.", "Our own script averages the atoms' charges, and gives any maximum of the density on a bond between two like atoms of a non-metal or metalloid to those atoms.", "The remaining notes are on the crystal's structure and ground state.", "r²SCAN can choose the wrong magnetic order, or give one to a crystal that really has none."], "caution": "The crystal's structure or ground state is in some doubt; see the notes after the results.", "values": {"mean_charges_e": {"Co": 0.63, "Mn": 1.07, "Se": -0.58}, "mean_basin_volumes_Å3": {"Co": 10.5, "Mn": 14.9, "Se": 24.0}}, "structure": {"origin_choice": 2, "cell": {"a": 10.179}, "sites": [["Co", "16c", 0, 0, 0], ["Mn", "8b", 0.375, 0.375, 0.375], ["Se", "32e", 0.2349, 0.2349, 0.2349]], "relaxed_in": "r²SCAN", "starting_structure": "a calculated one from the Alexandria database"}, "ground_state": {"method": "r²SCAN", "program": "our DFT code", "energy_above_hull_meV_per_atom": 28, "magnetic_order": "antiferromagnetic"}, "notes_on_the_results": {"notes": ["The remaining notes are on the crystal's structure and ground state.", "Without a U, the gap in r²SCAN of a compound with moments on an open d shell can be several times too narrow."]}, "run_times": {"this_property": ["Our DFT code, r²SCAN single point with Bader charges (14 atoms, 5×5×5 k-mesh, spin-polarised): 84 s on 4 vCPUs (AMD EPYC)."]}}